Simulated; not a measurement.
{"formula": "Rb4UPu3S8", "space_group": "R-3m", "property": "Bader charges", "method": {"name": "r²SCAN+rVV10, with Bader's analysis of the density", "program": "our DFT code", "known_error": "In our tests on over 100 crystals, our DFT code's and VASP's mean charges of an element differed by 0.01 e in the median, and by about 0.3 e at most, in perchlorates, where our DFT code's match a calculation with all the electrons."}, "notes": ["A Bader charge is not an oxidation state: in a salt it's usually smaller, and in an alloy it also counts how the atoms share the space.", "Our own script averages the atoms' charges, and gives any maximum of the density on a bond between two like atoms of a non-metal or metalloid to those atoms.", "The remaining notes are on the crystal's structure and ground state.", "A partly filled 5f shell has several states in r²SCAN, and a calculation can end in one that is up to 0.1 eV per atom above the lowest, with another gap and another ranking of the magnetic orders.", "The ground state's moments on uranium and plutonium are the spins alone, without the orbital moments that spin–orbit coupling brings. The real moments on uranium and plutonium, and their order, may be quite different, or they may vanish.", "r²SCAN puts the filled 5f levels of uranium and plutonium too high and the empty ones too low, so the real gap may be much wider than r²SCAN's.", "r²SCAN+rVV10 can choose the wrong magnetic order, or give one to a crystal that really has none."], "caution": "The crystal's structure or ground state is in some doubt; see the notes after the results.", "values": {"mean_charges_e": {"Rb": 0.79, "U": 1.99, "Pu": 1.79, "S": -1.32}, "mean_basin_volumes_Å3": {"Rb": 27.8, "U": 21.3, "Pu": 21.1, "S": 32.3}}, "structure": {"cell": {"a": 8.322, "c": 22.738}, "sites": [["Rb", "3a", 0, 0, 0], ["Rb", "9e", 0.5, 0, 0], ["U", "3b", 0, 0, 0.5], ["Pu", "9d", 0.5, 0, 0.5], ["S", "6c", 0, 0, 0.2318], ["S", "18h", 0.1654, 0.8346, 0.5653]], "relaxed_in": "r²SCAN+rVV10", "starting_structure": "a calculated one from the Alexandria database"}, "ground_state": {"method": "r²SCAN+rVV10", "program": "our DFT code", "energy_above_hull_meV_per_atom": null, "magnetic_order": "ferromagnetic", "kind_of_order_is_decided_in_this_method": false}, "notes_on_the_results": {"notes": ["The remaining notes are on the crystal's structure and ground state.", "The magnetic order is undecided, since the lowest states are too close to rank with confidence.", "An order of the f orbitals shifts atoms by up to 0.01 Å, which is averaged out in the structure that is given.", "The f electrons can settle in several states here, and a plain start needn't reach the lowest. So after a first relaxation and search of the magnetic orders, our DFT code searched for it, on coarse settings and with no symmetry imposed. The r²SCAN+rVV10 structure and order were then found again, starting from that search's orbitals, which may have less symmetry than the structure that is given. A lower state may still exist, as in a larger cell. The crystal isn't compared with competing phases, since their orbitals weren't searched in that way. The ground state wasn't run with spin–orbit coupling, since such a run can't be started from chosen orbitals here."]}, "run_times": {"this_property": ["Our DFT code, r²SCAN+rVV10 single point with Bader charges (16 atoms, 120 k-points, spin-polarised): 14 min on 16 vCPUs (Intel Xeon)."]}}